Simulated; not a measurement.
{"formula": "SrNbO3", "space_group": "Pm-3m", "property": "phonon-limited electrical resistivity", "method": {"name": "An attempt at harmonic phonons and their coupling to the electrons by linear response in r²SCAN, without spin–orbit coupling", "program": "dft", "known_error": "In our tests, several metals that have been made had an imaginary phonon in PBEsol, and of the 48 that didn't, three had one in r²SCAN."}, "notes": ["The remaining notes are on the crystal's structure and ground state.", "A measured crystal that otherwise matches it is reported with a distortion to a lower symmetry, which the calculated one lacks."], "structure": {"cell": {"a": 4.038}, "sites": [["Sr", "1a", 0, 0, 0], ["Nb", "1b", 0.5, 0.5, 0.5], ["O", "3c", 0, 0.5, 0.5]], "relaxed_in": "r²SCAN", "starting_structure": "a calculated one from the Materials Project"}, "values": {"resistivity_300K_microohm_cm": null}, "ground_state": {"method": "r²SCAN", "program": "dft", "energy_above_hull_meV_per_atom": 4, "magnetic_order": "none"}, "notes_on_the_results": {"notes": ["No value is given. In r²SCAN it has an imaginary harmonic phonon, of 11.3i meV at q = (0.5, 0.5, 0) in the reciprocal axes of the cell that is given. The crystal may distort, or be held by its atoms' own motion, or the functional may be wrong. In that phonon, O has 100% of the atoms' mean square displacement. Of the mean square motion between O and its nearest neighbours (Nb), nearly all is across the bonds. The run stops at the first phonon past about 2.5i meV, so any that it hadn't reached may be more strongly imaginary. There were 2 runs, in which the phonons' mesh, the k-points and the Fermi surface's mesh stood for supercells of the following widths. At 12, 36 and 97 Å, some phonons came out imaginary between the calculated wavevectors. The run at 14, 42 and 112 Å gave this result."]}, "run_times": {"this_property": ["r²SCAN single point, 2 runs (5 atoms): 4 s (1,372 k-points) and 5 s (128 k-points) on 4 vCPUs (AMD EPYC).", "r²SCAN relaxation (5 atoms, 9×9×9 k-mesh, 4 steps): 7 s on 4 vCPUs (AMD EPYC).", "r²SCAN DFPT electron–phonon coupling with its ground state, Boltzmann resistivity and Eliashberg equations, stopped early after an imaginary phonon, 2 runs (5 atoms): 7.6 min (864 k-points, 32-point q-mesh) and 8.9 min (9×9×9 k-mesh, 3×3×3 q-mesh) on 16 vCPUs (AMD EPYC).", "Together these used 4.4 vCPU-hours."]}}